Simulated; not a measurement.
{"formula": "Ti4Se5S", "space_group": "C2/m", "property": "orbital make-up of the electronic states", "method": {"name": "r²SCAN, with Löwdin's projections of the states", "program": "our DFT code", "known_error": "In our tests on 61 crystals, our DFT code and VASP agreed within 0.05 eV on a centre and 1 point on a share nine times in ten, but another choice of orbitals often changes a share by 10 to 60% of itself, and typically moves a centre by 0.1 eV, or by 0.3 for an early metal's d and 0.7 for a metal's p."}, "notes": ["Our DFT code projects the states on free atoms' orbitals, made orthogonal by Löwdin's method, and our own script averages over energy, so counts and shares are approximate.", "A shell's centre is the mean energy of the middle 80% of its filled states, over all its element's atoms, and its marks are the means around their 10% and 90% points. Its count includes its share of the bonds, so a formally empty shell has one too.", "Energies are from the Fermi level, and states are counted down to −17 eV. A shell may have gaps between its marks, so its centre is a mean and needn't be a level. Weight in a distant band can pull a mark far out, and the centre too.", "Densities of states are of both spins, and are converged to about 5%, except beside narrow peaks and in dips. Those at the Fermi level are averaged over about 0.1 eV, so beside a steep edge they take in its tail.", "The rest of the states lies in shells that aren't named, such as most elements' outer s, or in no orbital, as between the atoms. Most metals' empty p shells aren't projected on, so their neighbours' counts and shares take in part of that weight.", "These states are calculated without spin–orbit coupling, which would split Se 4p."], "values": {"filled_shells": {"Ti 3d": {"electrons_per_atom": 2.9, "centre_eV": -2.84, "lower_mark_eV": -7.6, "upper_mark_eV": -0.4}, "Se 4p": {"electrons_per_atom": 4.5, "centre_eV": -3.35, "lower_mark_eV": -5.1, "upper_mark_eV": -1.4}, "S 3p": {"electrons_per_atom": 4.5, "centre_eV": -6.39, "lower_mark_eV": -7.2, "upper_mark_eV": -4.5}}, "states_at_the_fermi_level_per_eV_per_atom": 0.4, "mean_states_per_eV_per_atom_in_ranges_from_the_fermi_level": {"−1.5 to 0 eV": 0.42, "−0.3 to 0 eV": 0.39, "0 to 0.3 eV": 0.44, "0 to 1.5 eV": 1.12}, "shares_at_the_fermi_level_percent": {"Ti 3d": 78, "Se 4p": 18, "S 3p": 1, "the rest": 4}, "states_at_the_fermi_level_per_eV_per_atom_of_its_element": {"Ti 3d": 0.78, "Se 4p": 0.14, "S 3p": 0.02}}, "structure": {"cell": {"a": 15.746, "b": 3.55, "c": 7.215, "beta": 102.02}, "sites": [["Ti", "4i", 0.1538, 0, 0.5762], ["Ti", "4i", 0.5001, 0, 0.7291], ["Se", "2a", 0, 0, 0], ["Se", "4i", 0.3292, 0, 0.6724], ["Se", "4i", 0.3362, 0, 0.1695], ["S", "2c", 0, 0, 0.5]], "relaxed_in": "r²SCAN", "starting_structure": "a calculated one from the Alexandria database"}, "ground_state": {"method": "r²SCAN", "program": "our DFT code", "energy_above_hull_meV_per_atom": 95, "magnetic_order": "none"}, "notes_on_the_results": {"notes": ["Within 1.5 eV of the Fermi level the density of states, per eV and atom and averaged over about 0.1 eV, is highest (1.98) at +0.85 eV. Within 1.5 eV of the Fermi level it is lowest (0.35) at −1.10 eV."]}, "run_times": {"this_property": ["Our DFT code, r²SCAN single point with density of states (10 atoms, 500 k-points, 3,610-point k-mesh for the density of states): 81 s on 16 vCPUs (AMD EPYC)."]}}